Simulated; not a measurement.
{"formula": "Li2Tl3NpS6", "space_group": "C2/m", "property": "refractive index and optical absorption", "method": {"name": "r²SCAN by independent particles, moved to HSE06's gap, without excitons, local fields, phonons or spin–orbit coupling", "program": "dft", "known_error": "We have no test on magnets, and in our tests on 54 other crystals with direct gaps over 1.2 eV, it missed the refractive index measured below the gap by 3% on average."}, "notes": ["Spin–orbit coupling, which is left out, may change the gap and this spectrum.", "The onsets share the error of HSE06's gap. In our three tests on gaps that end in an empty f level, HSE06 without spin–orbit coupling lay 0 to 1.1 eV above the measured optical gap.", "Coordinates of k are in the reciprocal axes of the conventional cell.", "The remaining notes are on the crystal's structure and ground state.", "r²SCAN can choose the wrong magnetic order, or give one to a crystal that really has none."], "caution": "Some of these results are doubtful; see the notes after them.", "values": {"refractive_index_at_long_wavelengths": 2.97, "electronic_permittivity": 8.83, "refractive_index_at_589_nm": 3.69, "refractive_index_at_589_nm_by_polarisation": {"along a": 3.42, "along b": 3.51, "perpendicular to the ab plane": 4.11}, "birefringence_at_long_wavelengths": 0.388, "birefringence_at_589_nm": 0.683, "abbe_number": null, "onset_of_direct_absorption_at_1_per_μm_eV": 1.82, "onset_above_band_gap_eV": 0.19, "onset_of_direct_absorption_at_10_per_μm_eV": 2.28, "direct_absorption_at_589_nm_per_μm": 5.3, "efficiency_of_an_ideal_solar_cell_0.5_μm_thick_by_direct_absorption_percent": 23.6}, "structure": {"cell": {"a": 6.693, "b": 11.623, "c": 7.542, "beta": 106.34}, "sites": [["Li", "4g", 0, 0.1668, 0], ["Tl", "2c", 0, 0, 0.5], ["Tl", "4h", 0, 0.3294, 0.5], ["Np", "2b", 0, 0.5, 0], ["S", "4i", 0.2635, 0, 0.2084], ["S", "8j", 0.2202, 0.347, 0.1915]], "relaxed_in": "r²SCAN", "starting_structure": "a calculated one from the Alexandria database"}, "ground_state": {"method": "r²SCAN", "program": "dft", "energy_above_hull_meV_per_atom": 155, "magnetic_order": "ferrimagnetic", "kind_of_order_is_decided_in_this_method": false}, "notes_on_the_results": {"notes": ["Every transition is moved up by 1.12 eV, which makes the least direct gap 1.68 eV, as in HSE06. The band gap in HSE06 is 1.63 eV, and without phonons nothing is absorbed between the two.", "The transition across r²SCAN's least direct gap, at the zone-boundary point k = (0, 1, 0.5), is forbidden or nearly so: its Kane energy 2|p|²/m is under 0.01 eV. The first transition at that point whose mean Kane energy is 1 eV or more lies 1.66 eV higher.", "The polarisations' onsets lie close together: their spread, from where one reaches 1 per μm to where all do, is 0.05 eV.", "Up to 9 eV, the mean ε₂, smoothed by 0.1 eV, has peaks of 10 at 2.6 eV, 11 at 3.4 eV, 9.7 at 5.1 eV and 7.8 at 7.0 eV.", "Light of 589 nm lies above the direct gap, so the index there is the real part of a complex one, which we haven't tested and which can change fast with the wavelength. The mean index rises by 0.2663 from 656 to 486 nm, for an Abbe number of 10.1, which doesn't count, since the crystal absorbs at or near those wavelengths.", "Sunlight (AM1.5G) offers 24.5 mA/cm² above the band gap of 1.63 eV, of which a film 500 nm thick on a mirror, with no reflection at its front, absorbs 19.3. With only the radiative loss of a perfect absorber with that gap, a film's efficiency would be 23.6%. That is as uncertain as the absorption near the edge.", "The shift exceeds the gap that it corrects, so the strength of the absorption near the edge is uncertain. Where that absorption is strong, the index is uncertain too, even at long wavelengths. In a magnet one shift for all transitions is crude, and those within an ion's own shell, which colour many such crystals, are missing. With Tl and Np, spin–orbit coupling could lower the edge by anything from almost nothing to about 1.2 eV, and no value from this spectrum is corrected for that. If p, d or f levels of Tl and Np form a band edge, spin–orbit coupling mixes them, which can brighten a weak or forbidden transition, though not one that parity forbids. r²SCAN misplaces the f levels of Np, so the transitions from or to them are unreliable.", "HSE06 loses the moments that r²SCAN has, so its gap is that of a state without any.", "The remaining notes are on the crystal's structure and ground state.", "The magnetic order is undecided, since the lowest states are too close to rank with confidence.", "The gap depends on the order: in r²SCAN and on the same k-points, another state, with no moments, has a gap that is 0.06 eV wider.", "Where a spin is spread over several atoms, as here, the gap in r²SCAN was typically about half of HSE06's in our tests."]}, "run_times": {"this_property": ["HSE06 single point with band energies (12 atoms, 3×3×3 k-mesh, bands at 9 k-points, spin-polarised): 5.2 min on 16 vCPUs (Intel Xeon).", "r²SCAN single point with independent-particle optics, 2 runs (12 atoms, 180 k-points, spin-polarised): 3.2 min (1 k-point for the optics, 30 empty bands) and 15 min (65 empty bands, k·p interpolation between the k-points) on 16 vCPUs (Intel Xeon).", "Together these used 6.2 vCPU-hours."]}}